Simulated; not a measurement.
{"material": "amorphous SiO₂/largely crystalline HfO₂ with an oxide layer of 75% Ba and 25% W", "family": "dipole layers between amorphous silica and largely crystalline hafnia", "design": {"dopant": "W", "codopant": "Ba", "share": 75}, "added_cations_1e14_per_cm2": {"Ba": 5.44, "W": 1.81}, "method": "Learned potentials made this structure. NEP89 quenched the two films, and PET-MAD relaxed them, and then, with every mass set to 25 u, melted the middle of the stack at 5000 K, held it at 3200 K for 4.5 ps, cooled it to 1400 K in 9 ps and then to 100 K, and relaxed it. r²SCAN at 500 eV (PAW, Γ point, dipole correction) then relaxed it for up to 12 steps, towards 0.12 eV/Å. Atoms tagged 0 stayed where the potentials put them, and those tagged 2 moved as one body. The undoped stacks' and crystalline oxides' values were calculated beforehand in the DFT code, with the same PAW files. A threshold shift is the vacuum step of a blank, which is the same stack with a layer of HfO₂, less this stack's.", "check_against_measurements": "This method missed its check: for six elements, differences between mean shifts were 0.32 V off, where 0.25 was allowed and predicting no change gives 0.44. That supports a large change's direction, and not its size. The other quantities are unchecked. No measured shift was compared for Ba. No measured shift was compared for W.", "limits": "There is no silicon channel, gate metal or fixed charge, and the layer was put at the interface by hand. The potentials have no explicit long-range electrostatics. PET-MAD's energies favour large dipoles more than r²SCAN's do, so it probably exaggerates differences between layers. The slab's free faces can set its gap. The melt's height is fixed by an assumed volume for each oxide, which the added thickness mostly repeats.", "note": "This is one small glass. Its step scatters from glass to glass by 0.6 to 1.2 V, depending on the layer, so only the mean of many is a prediction. A state's shares are as the DFT code divides it among the atoms, and another division would give other shares.", "zero_of_the_shifts": "The blank only adds HfO₂ to HfO₂, which should shift nothing, yet its vacuum step lies 0.26 ± 0.05 V from that of the stack with no layer, for an unknown cause. So the zero of these shifts is unsure by about that much, and those from the blank were mostly more negative than the measured ones.", "threshold_shift_of_all_cells_V": {"mean": -1.109, "standard_error": 0.077, "cells": 126, "mean_from_the_stack_with_no_layer": -0.844}, "r2SCAN": {"vacuum_step_hafnia_less_silica_eV": 0.051, "slab_gap_eV": 2.989, "highest_filled_state_shares": {"O": 0.92, "Si": 0.0, "Hf": 0.07, "Ba": 0.0, "W": 0.0}, "lowest_empty_state_shares": {"O": 0.41, "Si": 0.0, "Hf": 0.04, "Ba": 0.05, "W": 0.51}, "threshold_shift_V": -1.153, "largest_force_left_eV_per_angstrom": 0.116, "dopants": {"Ba": {"effective_coordination_number": 5.77, "oxygen_bond_angstrom": 2.698, "share_of_its_oxygens_on_Si": 0.36, "share_of_its_oxygens_on_Hf": 0.52}, "W": {"effective_coordination_number": 4.63, "oxygen_bond_angstrom": 1.844, "share_of_its_oxygens_on_Si": 0.0, "share_of_its_oxygens_on_Hf": 0.6}}, "Si_O_Si_bridges": 45, "oxygens_on_one_Si": 6, "O_O_bonds": 0}, "structure_from_the_learned_potentials": {"cell_angstrom": [10.5, 10.5, 30.0], "elements": "O Si O Si O O Si Si O Si O Si O O O O Si O O O O Si Si O O O Si O O O O O Si O O O O Si O O O O Si O O Si Si Si O O O Si O O Si O O O O O O Si Si O O O O O Si Si Si Si O O O O O Hf O Hf O Hf O O O O Hf O O O Hf O O O Hf Hf O O O O O Hf O O O Hf O O O O O Hf Hf Hf Hf Hf Hf O O Hf O O O O Hf Hf O Hf O O Hf O Hf O O O O Hf Hf Hf O O O O O Ba W O W O O O Ba Ba O O O Ba O O O Ba O Ba", "tags": "11000111100000111010100001100110101010001001010000001100100111111111110012121112111122121221121111122122122212211212212221221212222211112212121111111111111111111111", "positions_angstrom": [[0.82, 9.084, 10.504], [6.774, 3.486, 10.955], [5.775, 4.204, 5.536], [0.482, 7.724, 6.18], [7.397, 4.171, 7.546], [2.732, 3.655, 9.949], [6.905, 0.649, 11.328], [2.881, 8.626, 13.9], [7.451, 3.744, 12.399], [7.151, 4.893, 6.099], [1.87, 5.605, 8.415], [2.647, 4.184, 8.425], [4.549, 8.046, 6.437], [10.038, 4.964, 7.411], [7.408, 2.779, 9.623], [6.484, 4.995, 10.352], [6.325, 6.533, 9.835], [0.224, 9.252, 5.635], [7.578, 7.6, 9.673], [6.677, 8.81, 7.55], [5.933, 2.055, 11.328], [1.114, 0.074, 6.088], [10.056, 5.0, 5.78], [2.691, 8.866, 8.34], [0.391, 0.531, 7.456], [1.373, 5.091, 11.802], [2.71, 4.16, 11.501], [0.072, 7.45, 7.755], [1.223, 1.496, 5.306], [10.161, 5.756, 9.908], [0.506, 0.927, 11.972], [8.544, 4.627, 5.275], [2.358, 8.854, 9.895], [0.797, 4.043, 5.299], [2.744, 3.02, 12.578], [3.434, 2.932, 5.591], [6.939, 10.229, 9.947], [5.918, 7.465, 7.068], [4.088, 4.281, 7.69], [10.306, 6.548, 5.297], [3.716, 7.6, 12.928], [8.363, 1.619, 7.641], [0.286, 5.98, 8.436], [10.077, 3.333, 11.168], [2.669, 10.062, 6.141], [8.325, 4.717, 13.477], [9.507, 0.617, 8.263], [7.537, 9.067, 8.896], [5.611, 6.534, 8.361], [2.092, 7.518, 6.128], [8.942, 9.605, 8.368], [4.738, 3.371, 6.493], [8.459, 1.229, 11.622], [10.078, 1.254, 9.601], [7.131, 2.637, 8.031], [1.788, 3.089, 7.553], [9.177, 3.686, 14.414], [5.706, 2.26, 7.264], [6.842, 6.506, 6.131], [7.441, 5.799, 14.203], [2.89, 7.437, 10.45], [9.894, 1.748, 11.074], [3.95, 6.865, 11.515], [5.445, 7.259, 11.016], [3.909, 5.268, 11.623], [6.58, 10.39, 12.687], [4.033, 9.597, 14.529], [2.882, 10.161, 10.819], [1.432, 10.126, 11.648], [10.344, 4.945, 11.3], [1.808, 2.898, 5.915], [3.081, 8.616, 6.775], [3.914, 5.399, 19.009], [2.003, 9.037, 24.721], [2.061, 5.727, 20.869], [5.503, 9.035, 24.717], [5.453, 5.377, 21.083], [2.14, 9.523, 19.422], [8.786, 7.495, 19.818], [3.754, 2.637, 24.283], [3.588, 8.18, 18.386], [3.942, 6.74, 20.546], [5.441, 2.663, 20.69], [6.323, 1.717, 15.703], [3.756, 4.107, 22.892], [7.255, 4.106, 22.901], [3.566, 1.786, 20.646], [2.012, 6.594, 24.665], [4.852, 7.129, 16.136], [0.253, 4.11, 22.904], [7.252, 2.633, 24.287], [0.284, 5.39, 18.896], [3.554, 8.691, 20.651], [9.002, 6.593, 24.672], [5.458, 3.962, 19.124], [0.079, 1.566, 20.59], [3.574, 2.897, 18.682], [7.116, 10.3, 18.968], [1.796, 2.911, 20.505], [2.007, 3.786, 24.713], [7.257, 1.38, 22.701], [7.339, 6.349, 20.512], [3.761, 6.635, 22.706], [0.245, 1.384, 22.706], [6.556, 2.188, 18.446], [5.506, 5.224, 23.189], [0.251, 9.355, 22.907], [7.256, 6.633, 22.71], [5.203, 10.047, 17.273], [3.752, 9.355, 22.9], [9.001, 3.784, 24.721], [0.022, 6.54, 20.48], [3.596, 8.89, 16.539], [3.754, 7.886, 24.293], [2.33, 1.585, 17.559], [0.253, 7.888, 24.3], [9.003, 5.225, 23.196], [1.986, 0.307, 21.119], [5.504, 1.341, 24.653], [7.253, 7.885, 24.297], [3.752, 1.38, 22.701], [9.006, 0.235, 21.061], [7.255, 9.352, 22.902], [5.504, 6.591, 24.666], [2.032, 4.416, 18.992], [0.252, 2.637, 24.291], [5.441, 4.327, 16.987], [5.504, 10.469, 23.184], [0.255, 6.636, 22.715], [9.001, 9.036, 24.725], [2.002, 10.472, 23.19], [5.5, 3.783, 24.713], [7.272, 1.351, 20.419], [5.846, 7.663, 19.936], [8.924, 2.535, 20.022], [9.01, 5.327, 21.164], [2.001, 1.345, 24.657], [9.001, 10.473, 23.19], [5.197, 9.452, 19.381], [2.006, 5.226, 23.191], [0.77, 8.197, 19.661], [8.999, 1.342, 24.664], [2.721, 1.963, 15.729], [5.541, 0.115, 21.03], [7.498, 9.762, 16.04], [8.928, 3.8, 17.692], [4.247, 5.411, 16.244], [9.372, 5.514, 12.436], [6.866, 0.704, 17.064], [3.657, 0.486, 19.121], [4.081, 4.826, 14.615], [1.044, 3.092, 17.713], [9.426, 9.246, 18.12], [6.436, 8.05, 14.061], [2.09, 9.999, 17.238], [2.303, 7.9, 15.204], [7.12, 5.045, 19.034], [8.587, 1.136, 14.315], [1.72, 9.459, 13.093], [8.633, 1.226, 17.056], [2.569, 5.179, 16.856], [4.475, 1.642, 13.825], [0.708, 0.618, 18.95], [1.425, 3.957, 14.74]]}, "structure_after_r2SCAN": {"cell_angstrom": [10.5, 10.5, 30.0], "elements": "O Si O Si O O Si Si O Si O Si O O O O Si O O O O Si Si O O O Si O O O O O Si O O O O Si O O O O Si O O Si Si Si O O O Si O O Si O O O O O O Si Si O O O O O Si Si Si Si O O O O O Hf O Hf O Hf O O O O Hf O O O Hf O O O Hf Hf O O O O O Hf O O O Hf O O O O O Hf Hf Hf Hf Hf Hf O O Hf O O O O Hf Hf O Hf O O Hf O Hf O O O O Hf Hf Hf O O O O O Ba W O W O O O Ba Ba O O O Ba O O O Ba O Ba", "tags": "11000111100000111010100001100110101010001001010000001100100111111111110012121112111122121221121111122122122212211212212221221212222211112212121111111111111111111111", "positions_angstrom": [[0.79, 9.07, 10.45], [6.761, 3.487, 10.946], [5.775, 4.204, 5.536], [0.482, 7.724, 6.18], [7.397, 4.171, 7.546], [2.722, 3.637, 9.936], [6.875, 0.65, 11.325], [2.79, 8.566, 13.871], [7.444, 3.748, 12.379], [7.151, 4.893, 6.099], [1.87, 5.605, 8.415], [2.647, 4.184, 8.425], [4.549, 8.046, 6.437], [10.038, 4.964, 7.411], [7.402, 2.786, 9.614], [6.483, 4.998, 10.34], [6.315, 6.537, 9.842], [0.224, 9.252, 5.635], [7.57, 7.6, 9.669], [6.677, 8.81, 7.55], [5.916, 2.06, 11.302], [1.114, 0.074, 6.088], [10.056, 5.0, 5.78], [2.691, 8.866, 8.34], [0.391, 0.531, 7.456], [1.364, 5.101, 11.764], [2.684, 4.144, 11.491], [0.072, 7.45, 7.755], [1.223, 1.496, 5.306], [10.142, 5.736, 9.892], [0.479, 0.9, 11.952], [8.544, 4.627, 5.275], [2.344, 8.839, 9.892], [0.797, 4.043, 5.299], [2.671, 2.996, 12.556], [3.434, 2.932, 5.591], [6.928, 10.232, 9.935], [5.918, 7.465, 7.068], [4.088, 4.281, 7.69], [10.306, 6.548, 5.297], [3.651, 7.541, 12.923], [8.363, 1.619, 7.641], [0.286, 5.98, 8.436], [10.062, 3.323, 11.176], [2.669, 10.062, 6.141], [8.29, 4.743, 13.457], [9.507, 0.617, 8.263], [7.537, 9.067, 8.896], [5.611, 6.534, 8.361], [2.092, 7.518, 6.128], [8.942, 9.605, 8.368], [4.738, 3.371, 6.493], [8.433, 1.214, 11.611], [10.065, 1.274, 9.592], [7.131, 2.637, 8.031], [1.788, 3.089, 7.553], [9.122, 3.715, 14.407], [5.706, 2.26, 7.264], [6.842, 6.506, 6.131], [7.394, 5.837, 14.142], [2.87, 7.42, 10.435], [9.868, 1.74, 11.075], [3.922, 6.836, 11.506], [5.413, 7.252, 11.005], [3.9, 5.235, 11.592], [6.522, 10.397, 12.675], [3.917, 9.574, 14.477], [2.849, 10.143, 10.82], [1.382, 10.091, 11.622], [10.33, 4.937, 11.295], [1.808, 2.898, 5.915], [3.081, 8.616, 6.775], [3.76, 5.425, 18.973], [1.841, 9.054, 24.682], [1.905, 5.724, 20.83], [5.341, 9.052, 24.678], [5.296, 5.386, 21.034], [1.979, 9.526, 19.379], [8.636, 7.504, 19.797], [3.592, 2.654, 24.244], [3.455, 8.199, 18.343], [3.787, 6.757, 20.522], [5.296, 2.682, 20.648], [6.207, 1.72, 15.644], [3.594, 4.124, 22.853], [7.094, 4.123, 22.862], [3.432, 1.78, 20.613], [1.85, 6.611, 24.626], [4.733, 7.144, 16.106], [0.091, 4.127, 22.866], [7.091, 2.65, 24.249], [0.137, 5.396, 18.858], [3.403, 8.709, 20.603], [8.841, 6.61, 24.634], [5.299, 3.996, 19.105], [-0.068, 1.57, 20.556], [3.433, 2.912, 18.641], [6.962, 10.319, 18.937], [1.647, 2.905, 20.451], [1.845, 3.803, 24.674], [7.096, 1.398, 22.662], [7.185, 6.365, 20.485], [3.6, 6.652, 22.668], [0.084, 1.401, 22.668], [6.4, 2.192, 18.399], [5.344, 5.241, 23.15], [0.089, 9.372, 22.868], [7.094, 6.65, 22.671], [5.053, 10.081, 17.213], [3.59, 9.372, 22.861], [8.84, 3.801, 24.682], [-0.13, 6.543, 20.449], [3.456, 8.905, 16.518], [3.593, 7.903, 24.255], [2.181, 1.586, 17.533], [0.091, 7.906, 24.262], [8.842, 5.242, 23.158], [1.822, 0.31, 21.071], [5.343, 1.358, 24.614], [7.092, 7.902, 24.258], [3.59, 1.397, 22.662], [8.851, 0.246, 21.014], [7.094, 9.37, 22.864], [5.343, 6.608, 24.628], [1.888, 4.426, 18.956], [0.09, 2.654, 24.252], [5.295, 4.338, 16.964], [5.342, 10.486, 23.145], [0.094, 6.653, 22.676], [8.84, 9.053, 24.686], [1.84, 10.489, 23.151], [5.339, 3.8, 24.675], [7.127, 1.362, 20.402], [5.691, 7.683, 19.92], [8.774, 2.536, 19.975], [8.852, 5.334, 21.12], [1.84, 1.362, 24.619], [8.84, 10.49, 23.152], [5.045, 9.464, 19.344], [1.845, 5.243, 23.152], [0.631, 8.181, 19.602], [8.838, 1.359, 24.625], [2.563, 1.91, 15.685], [5.365, 0.144, 20.984], [7.386, 9.768, 16.054], [8.789, 3.842, 17.68], [4.118, 5.426, 16.203], [9.36, 5.516, 12.422], [6.722, 0.743, 17.05], [3.499, 0.494, 19.072], [3.95, 4.82, 14.578], [0.913, 3.114, 17.638], [9.257, 9.264, 18.112], [6.361, 8.108, 14.148], [1.934, 9.99, 17.194], [2.193, 7.861, 15.171], [6.963, 5.069, 18.995], [8.499, 1.188, 14.353], [1.627, 9.368, 13.04], [8.49, 1.268, 17.014], [2.441, 5.211, 16.82], [4.366, 1.605, 13.811], [0.557, 0.634, 18.899], [1.324, 3.96, 14.758]]}, "run_times": ["melt and quench of 2 cells with the learned potential PET-MAD, 64 runs (164 atoms): 1,806 to 5,911 s each on 4 vCPUs (AMD EPYC, Intel Xeon).", "r²SCAN relaxation, 127 runs (164 atoms): 127 to 850 s each on 16 vCPUs (AMD EPYC, Intel Xeon).", "HSE06 single point, 4 runs (164 atoms): 457 to 719 s each on 16 vCPUs (AMD EPYC)."]}